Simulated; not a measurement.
{"material": "amorphous SiO₂/largely crystalline HfO₂ with an oxide layer of 75% Tc and 25% Ge", "family": "dipole layers between amorphous silica and largely crystalline hafnia", "design": {"dopant": "Ge", "codopant": "Tc", "share": 75}, "added_cations_1e14_per_cm2": {"Ge": 1.81, "Tc": 5.44}, "method": "Learned potentials made this structure. NEP89 quenched the two films, and PET-MAD relaxed them, and then, with every mass set to 25 u, melted the middle of the stack at 5000 K, held it at 3200 K for 4.5 ps, cooled it to 1400 K in 9 ps and then to 100 K, and relaxed it. r²SCAN at 500 eV (PAW, Γ point, dipole correction) then relaxed it for up to 12 steps, towards 0.12 eV/Å. Atoms tagged 0 stayed where the potentials put them, and those tagged 2 moved as one body. The undoped stacks' and crystalline oxides' values were calculated beforehand in the DFT code, with the same PAW files. A threshold shift is the vacuum step of a blank, which is the same stack with a layer of HfO₂, less this stack's. In trials with Tc alone, no chain of bonds joined the silica to the hafnia in 8 of 11 cells. The shift of such a cell is that of two separate faces with the oxide between them, and not of a bonded gate stack.", "check_against_measurements": "This method missed its check: for six elements, differences between mean shifts were 0.32 V off, where 0.25 was allowed and predicting no change gives 0.44. That supports a large change's direction, and not its size. The other quantities are unchecked. No measured shift was compared for Ge. No measured shift was compared for Tc.", "limits": "There is no silicon channel, gate metal or fixed charge, and the layer was put at the interface by hand. The potentials have no explicit long-range electrostatics. PET-MAD's energies favour large dipoles more than r²SCAN's do, so it probably exaggerates differences between layers. The slab's free faces can set its gap. The melt's height is fixed by an assumed volume for each oxide, which the added thickness mostly repeats.", "note": "This is one small glass. Its step scatters from glass to glass by 0.6 to 1.2 V, depending on the layer, so only the mean of many is a prediction. A state's shares are as the DFT code divides it among the atoms, and another division would give other shares.", "zero_of_the_shifts": "The blank only adds HfO₂ to HfO₂, which should shift nothing, yet its vacuum step lies 0.26 ± 0.05 V from that of the stack with no layer, for an unknown cause. So the zero of these shifts is unsure by about that much, and those from the blank were mostly more negative than the measured ones.", "r2SCAN": {"vacuum_step_hafnia_less_silica_eV": -0.65, "slab_gap_eV": 0.549, "highest_filled_state_shares": {"O": 0.95, "Si": 0.0, "Hf": 0.05, "Tc": 0.0, "Ge": 0.0}, "lowest_empty_state_shares": {"O": 0.48, "Si": 0.0, "Hf": 0.0, "Tc": 0.48, "Ge": 0.04}, "threshold_shift_V": -1.179, "largest_force_left_eV_per_angstrom": 0.117, "dopants": {"Ge": {"effective_coordination_number": 3.84, "oxygen_bond_angstrom": 1.749, "share_of_its_oxygens_on_Si": 0.43, "share_of_its_oxygens_on_Hf": 0.0}, "Tc": {"effective_coordination_number": 4.03, "oxygen_bond_angstrom": 1.734, "share_of_its_oxygens_on_Si": 0.04, "share_of_its_oxygens_on_Hf": 0.44}}, "Si_O_Si_bridges": 46, "oxygens_on_one_Si": 4, "O_O_bonds": 0}, "structure_from_the_learned_potentials": {"cell_angstrom": [10.5, 10.5, 31.0], "elements": "O O Si O O Si O O O O Si Si O Si O O Si Si Si O Si O O O Si Si O O O O Si Si O O O O Si O O O O O Si O Si Si O Si O O O O Si O O O O O O O O Si O Si Si Si O O Si O O O O O Hf O O O O O O Hf Hf Hf Hf O Hf Hf O O O O O O O Hf O Hf O O O O O O Hf O Hf Hf O O Hf O Hf O O O O O Hf Hf Hf O O Hf O O O Hf O O O Hf Hf O O Hf O O O O Hf Hf O O O Tc O O O Tc O O Ge Tc O O Tc O O O O O Tc O O O O O O O O O Ge O Tc O O", "tags": "100111001101111001110010100101000110100000010100001100010110011111110101211221212111122111112222212112211222112221221111111122221112212212112222111111111111111111111111111111111", "positions_angstrom": [[9.085, 5.484, 12.625], [4.109, 6.675, 7.166], [1.584, 4.051, 7.69], [9.281, 9.836, 11.97], [6.975, 5.55, 11.033], [1.554, 4.291, 10.869], [2.352, 7.379, 5.413], [8.678, 5.124, 7.307], [3.404, 2.075, 9.688], [8.778, 3.634, 9.39], [1.629, 8.667, 6.134], [7.666, 4.759, 12.278], [10.45, 7.813, 12.871], [1.731, 8.802, 9.336], [6.796, 0.146, 11.74], [1.655, 8.47, 7.76], [7.398, 9.168, 8.223], [2.917, 9.228, 13.193], [8.21, 0.007, 10.967], [2.787, 3.564, 11.644], [3.836, 0.393, 5.991], [2.869, 3.189, 7.222], [3.063, 7.675, 12.667], [0.127, 3.354, 7.525], [3.018, 6.844, 11.271], [7.943, 5.652, 5.943], [7.91, 9.407, 5.123], [0.403, 8.699, 10.283], [6.96, 10.434, 7.302], [2.821, 7.83, 10.002], [5.672, 6.67, 7.586], [6.789, 10.482, 5.682], [5.194, 10.15, 5.441], [2.23, 10.331, 9.394], [4.312, 9.875, 12.648], [5.534, 3.272, 6.348], [0.199, 9.072, 11.868], [0.074, 8.82, 5.646], [6.182, 8.06, 8.282], [6.534, 6.389, 6.255], [7.602, 4.289, 5.07], [2.514, 9.981, 5.739], [3.943, 3.288, 5.992], [4.807, 10.43, 10.074], [9.007, 8.393, 5.848], [5.185, 0.276, 11.638], [3.984, 0.674, 7.597], [2.973, 6.073, 6.16], [8.116, 2.613, 6.973], [3.692, 1.853, 5.238], [0.184, 3.462, 11.184], [1.757, 4.346, 9.271], [9.042, 3.619, 7.821], [3.614, 4.779, 5.338], [7.008, 1.477, 5.037], [4.434, 6.141, 10.869], [8.846, 6.849, 5.296], [7.091, 6.003, 16.148], [8.104, 3.265, 11.883], [8.65, 8.45, 7.447], [5.913, 5.393, 8.554], [3.626, 0.588, 9.154], [9.004, 1.338, 10.492], [9.21, 2.911, 10.762], [4.036, 2.817, 10.968], [5.624, 5.266, 10.181], [6.696, 4.703, 13.581], [5.226, 3.736, 10.409], [7.038, 2.917, 5.807], [7.896, 9.604, 9.669], [1.665, 5.462, 6.911], [4.732, 1.79, 11.983], [0.433, 5.92, 25.956], [1.596, 6.507, 21.506], [10.014, 4.212, 21.423], [8.073, 7.661, 23.948], [5.352, 0.666, 24.143], [4.779, 3.893, 20.241], [8.117, 2.409, 25.902], [4.093, 9.417, 22.361], [0.427, 2.42, 25.962], [3.268, 7.671, 21.818], [1.501, 6.272, 19.398], [1.926, 9.603, 19.629], [3.76, 3.391, 18.366], [0.426, 9.422, 25.963], [6.825, 4.16, 25.529], [6.711, 3.64, 19.815], [9.492, 9.552, 22.287], [6.596, 8.603, 18.737], [2.072, 9.908, 17.556], [6.675, 0.909, 14.297], [8.073, 4.158, 23.944], [8.117, 9.406, 25.908], [5.352, 4.165, 24.139], [1.575, 7.671, 25.534], [0.102, 0.668, 24.146], [1.107, 0.992, 22.025], [2.823, 7.677, 23.947], [4.196, 2.389, 22.315], [5.892, 8.897, 15.181], [8.073, 0.657, 23.95], [5.352, 7.668, 24.141], [9.614, 2.058, 22.206], [6.499, 0.769, 18.754], [0.1, 7.67, 24.147], [4.237, 2.416, 24.429], [6.823, 7.661, 25.532], [5.508, 7.436, 20.962], [4.653, 6.171, 14.773], [1.573, 0.67, 25.537], [8.122, 5.905, 25.903], [9.488, 2.415, 24.431], [2.509, 4.488, 19.685], [5.676, 2.414, 25.956], [2.868, 9.422, 25.907], [2.797, 1.872, 17.652], [1.495, 9.134, 21.759], [8.107, 0.479, 21.794], [10.358, 7.762, 21.561], [3.247, 4.055, 21.669], [8.129, 4.072, 21.024], [9.709, 5.964, 22.374], [4.789, 0.578, 21.439], [2.824, 4.168, 23.943], [2.873, 5.92, 25.898], [2.871, 2.423, 25.905], [9.49, 5.914, 24.43], [2.125, 6.322, 14.868], [1.432, 3.006, 21.823], [8.08, 2.42, 18.643], [9.486, 9.417, 24.434], [6.822, 0.66, 25.534], [4.45, 0.635, 16.114], [5.68, 5.914, 25.953], [4.24, 5.917, 24.425], [2.707, 0.666, 20.805], [0.102, 4.165, 24.145], [4.012, 5.828, 22.301], [10.311, 5.474, 19.889], [1.578, 4.168, 25.532], [4.236, 9.418, 24.432], [5.675, 9.413, 25.96], [2.823, 0.674, 23.95], [8.58, 9.478, 14.835], [7.071, 10.112, 15.288], [1.737, 5.83, 11.372], [8.394, 0.26, 19.689], [1.882, 1.476, 15.278], [2.782, 0.441, 16.232], [6.497, 9.998, 21.801], [2.746, 9.554, 14.785], [6.311, 6.157, 14.492], [8.805, 6.094, 16.686], [4.837, 0.092, 19.499], [9.704, 6.571, 15.194], [9.673, 1.536, 18.949], [6.774, 5.766, 19.135], [1.557, 9.786, 12.423], [3.776, 7.759, 16.666], [8.967, 7.289, 17.844], [7.213, 0.179, 16.98], [6.81, 7.367, 19.877], [10.206, 1.096, 17.443], [6.565, 1.786, 20.746], [1.829, 6.153, 17.413], [5.63, 2.564, 18.236], [0.306, 0.525, 20.137], [7.399, 7.336, 13.7], [0.437, 8.152, 19.62], [3.028, 7.918, 19.783], [3.924, 4.739, 16.927], [9.121, 6.965, 13.528], [9.314, 4.6, 17.229], [3.181, 6.277, 16.167], [10.436, 2.971, 19.504], [8.292, 7.623, 20.707]]}, "structure_after_r2SCAN": {"cell_angstrom": [10.5, 10.5, 31.0], "elements": "O O Si O O Si O O O O Si Si O Si O O Si Si Si O Si O O O Si Si O O O O Si Si O O O O Si O O O O O Si O Si Si O Si O O O O Si O O O O O O O O Si O Si Si Si O O Si O O O O O Hf O O O O O O Hf Hf Hf Hf O Hf Hf O O O O O O O Hf O Hf O O O O O O Hf O Hf Hf O O Hf O Hf O O O O O Hf Hf Hf O O Hf O O O Hf O O O Hf Hf O O Hf O O O O Hf Hf O O O Tc O O O Tc O O Ge Tc O O Tc O O O O O Tc O O O O O O O O O Ge O Tc O O", "tags": "100111001101111001110010100101000110100000010100001100010110011111110101211221212111122111112222212112211222112221221111111122221112212212112222111111111111111111111111111111111", "positions_angstrom": [[9.211, 5.47, 12.39], [4.109, 6.675, 7.166], [1.584, 4.051, 7.69], [9.33, 9.73, 11.988], [7.011, 5.478, 11.001], [1.608, 4.247, 10.862], [2.352, 7.379, 5.413], [8.678, 5.124, 7.307], [3.417, 2.037, 9.707], [8.801, 3.565, 9.391], [1.629, 8.667, 6.134], [7.787, 4.697, 12.191], [10.635, 7.763, 12.859], [1.784, 8.762, 9.332], [6.872, 0.152, 11.727], [1.655, 8.47, 7.76], [7.398, 9.168, 8.223], [3.021, 9.174, 13.15], [8.285, -0.054, 10.973], [2.847, 3.543, 11.648], [3.836, 0.393, 5.991], [2.869, 3.189, 7.222], [3.124, 7.635, 12.61], [0.127, 3.354, 7.525], [3.058, 6.783, 11.238], [7.943, 5.652, 5.943], [7.91, 9.407, 5.123], [0.465, 8.675, 10.286], [6.96, 10.434, 7.302], [2.857, 7.745, 9.952], [5.672, 6.67, 7.586], [6.789, 10.482, 5.682], [5.194, 10.15, 5.441], [2.308, 10.275, 9.438], [4.419, 9.806, 12.596], [5.534, 3.272, 6.348], [0.295, 9.046, 11.868], [0.074, 8.82, 5.646], [6.182, 8.06, 8.282], [6.534, 6.389, 6.255], [7.602, 4.289, 5.07], [2.514, 9.981, 5.739], [3.943, 3.288, 5.992], [4.895, 10.431, 10.035], [9.007, 8.393, 5.848], [5.264, 0.247, 11.604], [3.984, 0.674, 7.597], [2.973, 6.073, 6.16], [8.116, 2.613, 6.973], [3.692, 1.853, 5.238], [0.264, 3.373, 11.15], [1.798, 4.332, 9.266], [9.042, 3.619, 7.821], [3.614, 4.779, 5.338], [7.008, 1.477, 5.037], [4.472, 6.075, 10.867], [8.846, 6.849, 5.296], [7.37, 5.848, 16.074], [8.195, 3.183, 11.856], [8.65, 8.45, 7.447], [5.913, 5.393, 8.554], [3.674, 0.564, 9.157], [9.131, 1.243, 10.491], [9.294, 2.824, 10.734], [4.079, 2.773, 10.97], [5.65, 5.208, 10.167], [6.919, 4.626, 13.562], [5.268, 3.673, 10.383], [7.038, 2.917, 5.807], [7.925, 9.563, 9.673], [1.665, 5.462, 6.911], [4.775, 1.742, 11.983], [0.657, 5.667, 25.834], [1.799, 6.256, 21.405], [10.256, 3.94, 21.367], [8.297, 7.408, 23.825], [5.577, 0.413, 24.02], [5.032, 3.689, 20.137], [8.341, 2.156, 25.78], [4.33, 9.15, 22.233], [0.652, 2.167, 25.839], [3.487, 7.418, 21.706], [1.684, 6.019, 19.326], [2.129, 9.343, 19.525], [4.033, 3.263, 18.253], [0.65, 9.17, 25.84], [7.049, 3.908, 25.407], [6.965, 3.418, 19.74], [9.715, 9.327, 22.16], [6.906, 8.269, 18.518], [2.303, 9.77, 17.474], [7.587, 0.453, 14.222], [8.297, 3.906, 23.822], [8.341, 9.153, 25.786], [5.576, 3.913, 24.017], [1.799, 7.418, 25.411], [0.326, 0.415, 24.023], [1.348, 0.71, 21.932], [3.047, 7.424, 23.824], [4.436, 2.128, 22.18], [6.277, 8.739, 15.263], [8.297, 0.405, 23.827], [5.576, 7.416, 24.019], [9.863, 1.802, 22.091], [6.715, 0.599, 18.628], [0.324, 7.418, 24.024], [4.461, 2.163, 24.306], [7.048, 7.408, 25.41], [5.729, 7.189, 20.757], [4.858, 6.154, 14.694], [1.797, 0.418, 25.414], [8.346, 5.652, 25.78], [9.712, 2.162, 24.309], [2.763, 4.282, 19.571], [5.9, 2.161, 25.834], [3.092, 9.169, 25.785], [3.09, 1.72, 17.58], [1.715, 8.893, 21.671], [8.325, 0.24, 21.687], [10.566, 7.528, 21.497], [3.492, 3.799, 21.562], [8.374, 3.791, 20.958], [9.927, 5.713, 22.248], [5.013, 0.304, 21.306], [3.048, 3.916, 23.821], [3.098, 5.668, 25.775], [3.095, 2.171, 25.783], [9.714, 5.662, 24.308], [2.378, 6.288, 14.791], [1.689, 2.73, 21.701], [8.351, 2.248, 18.548], [9.71, 9.165, 24.312], [7.046, 0.408, 25.412], [4.735, 0.413, 16.091], [5.904, 5.661, 25.831], [4.464, 5.664, 24.303], [2.946, 0.378, 20.68], [0.326, 3.912, 24.023], [4.243, 5.585, 22.178], [10.536, 5.128, 19.763], [1.802, 3.915, 25.409], [4.46, 9.165, 24.31], [5.899, 9.161, 25.838], [3.047, 0.422, 23.828], [9.067, 8.779, 15.148], [7.649, 9.721, 15.353], [1.771, 5.783, 11.371], [8.625, 0.046, 19.572], [2.221, 1.384, 15.21], [3.053, 0.308, 16.185], [6.737, 9.74, 21.681], [2.932, 9.434, 14.752], [6.505, 6.082, 14.434], [9.101, 5.79, 16.486], [5.131, -0.195, 19.368], [9.951, 6.114, 14.96], [9.905, 1.311, 18.87], [7.088, 5.489, 18.995], [1.647, 9.773, 12.421], [3.986, 7.617, 16.694], [9.451, 6.927, 17.651], [7.671, -0.02, 16.949], [7.068, 7.1, 19.726], [10.449, 0.878, 17.36], [6.778, 1.537, 20.601], [2.003, 5.954, 17.309], [5.884, 2.384, 18.113], [0.543, 0.272, 20.029], [7.589, 7.241, 13.612], [0.634, 7.892, 19.552], [3.227, 7.668, 19.672], [4.185, 4.632, 16.811], [9.304, 6.862, 13.413], [9.548, 4.289, 17.045], [3.375, 6.167, 16.13], [10.73, 2.702, 19.423], [8.53, 7.382, 20.578]]}, "run_times": ["melt and quench of 2 cells with the learned potential PET-MAD, 64 runs (177 atoms): 2,318 to 9,558 s each on 4 vCPUs (AMD EPYC, Intel Xeon).", "r²SCAN relaxation, 124 runs (177 atoms): 171 to 2,116 s each on 16 vCPUs (AMD EPYC, Intel Xeon).", "HSE06 single point, 3 runs (177 atoms): 938 to 993 s each on 16 vCPUs (AMD EPYC)."]}